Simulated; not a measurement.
{"formula": "C14H20O8", "space_group": "C2", "property": "orbital make-up of the electronic states", "method": {"name": "r²SCAN+rVV10, with Löwdin's projections of the states", "program": "our DFT code", "known_error": "In our tests on 61 crystals, our DFT code and VASP agreed within 0.05 eV on a centre and 1 point on a share nine times in ten, but another choice of orbitals often changes a share by 10 to 60% of itself, and typically moves a centre by 0.1 eV, or by 0.3 for an early metal's d and 0.7 for a metal's p."}, "notes": ["Our DFT code projects the states on free atoms' orbitals, made orthogonal by Löwdin's method, and our own script averages over energy, so counts and shares are approximate.", "A shell's centre is the mean energy of the middle 80% of its filled states, over all its element's atoms, and its marks are the means around their 10% and 90% points. Its count includes its share of the bonds, so a formally empty shell has one too.", "What a shell has below the lowest energy that is counted, as in the 2s bands of N, O and F, is left out, so its count can be short.", "Energies are from the valence-band top, and states are counted down to −12 eV. A shell may have gaps between its marks, so its centre is a mean and needn't be a level. Weight in a distant band can pull a mark far out, and the centre too.", "The shares of the highest filled and the lowest empty state are means over any states that are degenerate with them. Those within 0.3 eV can differ, since a flatter band nearby can outweigh that state.", "The rest of the states lies in shells that aren't named, such as most elements' outer s, or in no orbital, as between the atoms.", "The remaining notes are on the crystal's structure and ground state.", "In a crystal of molecules, the gap in r²SCAN+rVV10 was typically 35 to 45% narrower than by G₀W₀ in our tests."], "structure": {"cell": {"a": 16.671, "b": 5.097, "c": 8.366, "beta": 93.39}, "sites": [["C", "4c", -0.0019, -0.0206, 0.255], ["C", "4c", 0.087, 0, 0.691], ["C", "4c", 0.1154, 0.2828, 0.6599], ["C", "4c", 0.118, 0.0389, 0.423], ["C", "4c", 0.1511, 0.5146, 0.0741], ["C", "4c", 0.1599, 0.4039, 0.802], ["C", "4c", 0.1636, 0.2557, 0.5118], ["H", "4c", -0.0023, 0.0292, 0.1276], ["H", "4c", 0.0183, 0.7764, 0.2716], ["H", "4c", 0.0623, 0.4032, 0.6307], ["H", "4c", 0.1083, 0.4795, 0.1647], ["H", "4c", 0.1273, 0.9038, 0.7816], ["H", "4c", 0.1527, 0.9269, 0.3397], ["H", "4c", 0.1647, 0.4365, 0.443], ["H", "4c", 0.1619, 0.7236, 0.0576], ["H", "4c", 0.2077, 0.4153, 0.1064], ["H", "4c", 0.2251, 0.1928, 0.5429], ["O", "4c", 0.0505, 0.1555, 0.3413], ["O", "4c", 0.0951, 0.8628, 0.5426], ["O", "4c", 0.1145, 0.4023, 0.9292], ["O", "4c", 0.2272, 0.495, 0.8051]], "relaxed_in": "r²SCAN+rVV10", "starting_structure": "a measured one from the Crystallography Open Database"}, "values": {"filled_shells": {"C 2p": {"electrons_per_atom": 2.6, "centre_eV": -5.04, "lower_mark_eV": -8.7, "upper_mark_eV": -2.1}, "H 1s": {"electrons_per_atom": 0.7, "centre_eV": -4.87, "lower_mark_eV": -9.3, "upper_mark_eV": -1.7}, "O 2p": {"electrons_per_atom": 4.4, "centre_eV": -3.43, "lower_mark_eV": -7.6, "upper_mark_eV": -0.6}}, "shares_within_0.3_eV_of_the_valence_band_top_percent": {"O 2p": 75, "C 2p": 13, "H 1s": 10, "the rest": 2}, "shares_within_0.3_eV_of_the_conduction_band_bottom_percent": {"C 2p": 53, "O 2p": 33, "H 1s": 7, "the rest": 7}, "shares_of_the_highest_filled_state_percent": {"O 2p": 75, "C 2p": 14, "H 1s": 9, "the rest": 2}, "shares_of_the_lowest_empty_state_percent": {"C 2p": 53, "O 2p": 31, "H 1s": 8, "the rest": 8}}, "ground_state": {"method": "r²SCAN+rVV10", "program": "our DFT code", "energy_above_hull_meV_per_atom": 222, "magnetic_order": "none"}, "notes_on_the_results": {"notes": ["The remaining notes are on the crystal's structure and ground state.", "Its volume ends 6% smaller than in the measured structure from which it began. The calculation leaves out thermal and zero-point expansion."]}, "run_times": {"this_property": ["Our DFT code, r²SCAN+rVV10 single point with density of states (42 atoms, 75 k-points, 1,008-point k-mesh for the density of states): 2.0 min on 16 vCPUs (AMD EPYC)."]}}